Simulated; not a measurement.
{"formula": "Mn8O10Cl3", "space_group": "P1", "property": "electric field gradients and quadrupole couplings", "method": {"name": "r²SCAN+U (U = 1.7 eV on Mn)", "program": "dft", "known_error": "In our tests on 74 crystals, none a known magnet or with a U, 83 quadrupole couplings lay typically 10% from the measured ones, but small ones can be far off, and in four salts with nearly degenerate d orbitals Fe's Mössbauer splittings were mostly 1.6 to 3 times too large."}, "notes": ["The gradients are for atoms at rest. Vzz is the tensor's principal value of largest size. A coupling is the size of eQVzz/h, for the isotope's tabulated quadrupole moment Q (Stone, IAEA, INDC(NDS)-0833, 2021). A site's number counts its element's sites in the structure's order.", "The gradients are those of the magnetic state, whose order, uneven filling of the orbitals or slight distortion can give a site a gradient or an asymmetry that the structure's symmetry forbids. Where it makes a site's atoms differ, the largest is given. An NQR line leaves out the hyperfine field of that order, which would split it.", "The remaining notes are on the crystal's structure and ground state.", "In our tests on oxides of divalent Mn or Ni, the gap in r²SCAN with a U was mostly too narrow, by up to 1.8 eV.", "r²SCAN+U can choose the wrong magnetic order, or give one to a crystal that really has none.", "With a U, an order of the d orbitals can distort a crystal far more than it really does."], "caution": "The crystal's structure or ground state is in some doubt; see the notes after the results.", "values": {"sites": {"Mn1": {"Vzz_1e21_V_per_m2": 7.22, "asymmetry": 0.2, "isotope": "55Mn", "quadrupole_coupling_size_MHz": 57.6, "highest_NQR_line_MHz": 17.1}, "Mn2": {"Vzz_1e21_V_per_m2": 7.02, "asymmetry": 0.2, "isotope": "55Mn", "quadrupole_coupling_size_MHz": 56.0, "highest_NQR_line_MHz": 16.7}, "Mn3": {"Vzz_1e21_V_per_m2": 0.19, "asymmetry": 0.23, "isotope": "55Mn", "quadrupole_coupling_size_MHz": 1.52, "highest_NQR_line_MHz": 0.45}, "Mn4": {"Vzz_1e21_V_per_m2": 7.16, "asymmetry": 0.38, "isotope": "55Mn", "quadrupole_coupling_size_MHz": 57.1, "highest_NQR_line_MHz": 16.7}, "Mn5": {"Vzz_1e21_V_per_m2": 7.42, "asymmetry": 0.39, "isotope": "55Mn", "quadrupole_coupling_size_MHz": 59.2, "highest_NQR_line_MHz": 17.3}, "Mn6": {"Vzz_1e21_V_per_m2": -6.21, "asymmetry": 0.74, "isotope": "55Mn", "quadrupole_coupling_size_MHz": 49.6, "highest_NQR_line_MHz": 13.7}, "Mn7": {"Vzz_1e21_V_per_m2": 7.29, "asymmetry": 0.42, "isotope": "55Mn", "quadrupole_coupling_size_MHz": 58.2, "highest_NQR_line_MHz": 16.9}, "Mn8": {"Vzz_1e21_V_per_m2": 7.12, "asymmetry": 0.21, "isotope": "55Mn", "quadrupole_coupling_size_MHz": 56.8, "highest_NQR_line_MHz": 16.9}, "Mn9": {"Vzz_1e21_V_per_m2": 7.36, "asymmetry": 0.28, "isotope": "55Mn", "quadrupole_coupling_size_MHz": 58.7, "highest_NQR_line_MHz": 17.4}, "Mn10": {"Vzz_1e21_V_per_m2": -0.38, "asymmetry": 0.4, "isotope": "55Mn", "quadrupole_coupling_size_MHz": 2.99, "highest_NQR_line_MHz": 0.871}, "Mn11": {"Vzz_1e21_V_per_m2": 7.33, "asymmetry": 0.28, "isotope": "55Mn", "quadrupole_coupling_size_MHz": 58.5, "highest_NQR_line_MHz": 17.3}, "Mn12": {"Vzz_1e21_V_per_m2": 7.17, "asymmetry": 0.19, "isotope": "55Mn", "quadrupole_coupling_size_MHz": 57.2, "highest_NQR_line_MHz": 17.0}, "Mn13": {"Vzz_1e21_V_per_m2": 7.25, "asymmetry": 0.45, "isotope": "55Mn", "quadrupole_coupling_size_MHz": 57.9, "highest_NQR_line_MHz": 16.7}, "Mn14": {"Vzz_1e21_V_per_m2": -6.21, "asymmetry": 0.75, "isotope": "55Mn", "quadrupole_coupling_size_MHz": 49.5, "highest_NQR_line_MHz": 13.6}, "Mn15": {"Vzz_1e21_V_per_m2": 7.13, "asymmetry": 0.41, "isotope": "55Mn", "quadrupole_coupling_size_MHz": 56.9, "highest_NQR_line_MHz": 16.5}, "Mn16": {"Vzz_1e21_V_per_m2": 7.4, "asymmetry": 0.36, "isotope": "55Mn", "quadrupole_coupling_size_MHz": 59.1, "highest_NQR_line_MHz": 17.3}, "O1": {"Vzz_1e21_V_per_m2": -5.92, "asymmetry": 0.18, "isotope": "17O", "quadrupole_coupling_size_MHz": 3.67, "highest_NQR_line_MHz": 1.09}, "O2": {"Vzz_1e21_V_per_m2": -5.88, "asymmetry": 0.08, "isotope": "17O", "quadrupole_coupling_size_MHz": 3.64, "highest_NQR_line_MHz": 1.09}, "O3": {"Vzz_1e21_V_per_m2": -7.1, "asymmetry": 0.48, "isotope": "17O", "quadrupole_coupling_size_MHz": 4.4, "highest_NQR_line_MHz": 1.27}, "O4": {"Vzz_1e21_V_per_m2": -5.84, "asymmetry": 0.15, "isotope": "17O", "quadrupole_coupling_size_MHz": 3.61, "highest_NQR_line_MHz": 1.08}, "O5": {"Vzz_1e21_V_per_m2": -7.53, "asymmetry": 0.67, "isotope": "17O", "quadrupole_coupling_size_MHz": 4.66, "highest_NQR_line_MHz": 1.3}, "O6": {"Vzz_1e21_V_per_m2": -5.68, "asymmetry": 0.15, "isotope": "17O", "quadrupole_coupling_size_MHz": 3.51, "highest_NQR_line_MHz": 1.05}, "O7": {"Vzz_1e21_V_per_m2": -5.79, "asymmetry": 0.18, "isotope": "17O", "quadrupole_coupling_size_MHz": 3.58, "highest_NQR_line_MHz": 1.07}, "O8": {"Vzz_1e21_V_per_m2": -7.56, "asymmetry": 0.67, "isotope": "17O", "quadrupole_coupling_size_MHz": 4.68, "highest_NQR_line_MHz": 1.31}, "O9": {"Vzz_1e21_V_per_m2": -7.12, "asymmetry": 0.49, "isotope": "17O", "quadrupole_coupling_size_MHz": 4.41, "highest_NQR_line_MHz": 1.27}, "O10": {"Vzz_1e21_V_per_m2": -5.99, "asymmetry": 0.18, "isotope": "17O", "quadrupole_coupling_size_MHz": 3.71, "highest_NQR_line_MHz": 1.1}, "O11": {"Vzz_1e21_V_per_m2": -6.04, "asymmetry": 0.21, "isotope": "17O", "quadrupole_coupling_size_MHz": 3.74, "highest_NQR_line_MHz": 1.11}, "O12": {"Vzz_1e21_V_per_m2": -7.12, "asymmetry": 0.46, "isotope": "17O", "quadrupole_coupling_size_MHz": 4.41, "highest_NQR_line_MHz": 1.27}, "O13": {"Vzz_1e21_V_per_m2": -7.53, "asymmetry": 0.68, "isotope": "17O", "quadrupole_coupling_size_MHz": 4.66, "highest_NQR_line_MHz": 1.3}, "O14": {"Vzz_1e21_V_per_m2": -5.77, "asymmetry": 0.18, "isotope": "17O", "quadrupole_coupling_size_MHz": 3.57, "highest_NQR_line_MHz": 1.06}, "O15": {"Vzz_1e21_V_per_m2": -5.8, "asymmetry": 0.14, "isotope": "17O", "quadrupole_coupling_size_MHz": 3.59, "highest_NQR_line_MHz": 1.07}, "O16": {"Vzz_1e21_V_per_m2": -7.55, "asymmetry": 0.68, "isotope": "17O", "quadrupole_coupling_size_MHz": 4.67, "highest_NQR_line_MHz": 1.3}, "O17": {"Vzz_1e21_V_per_m2": -5.86, "asymmetry": 0.1, "isotope": "17O", "quadrupole_coupling_size_MHz": 3.63, "highest_NQR_line_MHz": 1.09}, "O18": {"Vzz_1e21_V_per_m2": -7.12, "asymmetry": 0.49, "isotope": "17O", "quadrupole_coupling_size_MHz": 4.41, "highest_NQR_line_MHz": 1.27}, "O19": {"Vzz_1e21_V_per_m2": -5.79, "asymmetry": 0.13, "isotope": "17O", "quadrupole_coupling_size_MHz": 3.58, "highest_NQR_line_MHz": 1.07}, "O20": {"Vzz_1e21_V_per_m2": -5.95, "asymmetry": 0.18, "isotope": "17O", "quadrupole_coupling_size_MHz": 3.68, "highest_NQR_line_MHz": 1.1}, "Cl1": {"Vzz_1e21_V_per_m2": 5.73, "asymmetry": 0.01, "Vzz_axis": "towards a neighbouring Mn", "isotope": "35Cl", "quadrupole_coupling_size_MHz": 11.3, "highest_NQR_line_MHz": 5.66}, "Cl2": {"Vzz_1e21_V_per_m2": 5.76, "asymmetry": 0.26, "Vzz_axis": "towards a neighbouring Mn", "isotope": "35Cl", "quadrupole_coupling_size_MHz": 11.4, "highest_NQR_line_MHz": 5.75}, "Cl3": {"Vzz_1e21_V_per_m2": 5.57, "asymmetry": 0.28, "Vzz_axis": "towards a neighbouring Mn", "isotope": "35Cl", "quadrupole_coupling_size_MHz": 11.0, "highest_NQR_line_MHz": 5.57}, "Cl4": {"Vzz_1e21_V_per_m2": 5.41, "asymmetry": 0.3, "Vzz_axis": "towards a neighbouring Mn", "isotope": "35Cl", "quadrupole_coupling_size_MHz": 10.7, "highest_NQR_line_MHz": 5.42}, "Cl5": {"Vzz_1e21_V_per_m2": 5.41, "asymmetry": 0.24, "Vzz_axis": "towards a neighbouring Mn", "isotope": "35Cl", "quadrupole_coupling_size_MHz": 10.7, "highest_NQR_line_MHz": 5.39}, "Cl6": {"Vzz_1e21_V_per_m2": 5.29, "asymmetry": 0.01, "Vzz_axis": "towards a neighbouring Mn", "isotope": "35Cl", "quadrupole_coupling_size_MHz": 10.5, "highest_NQR_line_MHz": 5.23}}}, "structure": {"cell": {"a": 9.276, "b": 9.276, "c": 9.281, "alpha": 119.69, "beta": 90.46, "gamma": 119.71}, "sites": [["Mn", "1a", 0, 0, 0], ["Mn", "1a", 0.0002, 0.2967, 0.2957], ["Mn", "1a", 0.0004, 0.6486, 0.647], ["Mn", "1a", 0.0042, 0.9997, 0.6421], ["Mn", "1a", 0.0067, 0.2964, 0.6405], ["Mn", "1a", 0.2505, 0.1484, 0.3971], ["Mn", "1a", 0.3472, 0.0001, 0.0048], ["Mn", "1a", 0.3518, 0.0018, 0.6479], ["Mn", "1a", 0.3583, 0.6603, 0.6522], ["Mn", "1a", 0.4979, 0.647, 0.1468], ["Mn", "1a", 0.6432, 0.2971, 0.3002], ["Mn", "1a", 0.6482, 0.2955, 0.6461], ["Mn", "1a", 0.6537, 0.6593, 0.6524], ["Mn", "1a", 0.7504, 0.1483, 0.8972], ["Mn", "1a", 0.9942, 0.6388, 0.2905], ["Mn", "1a", 0.9949, 0.6356, 0.9929], ["O", "1a", 0.0877, 0.8222, 0.2337], ["O", "1a", 0.0957, 0.8438, 0.949], ["O", "1a", 0.0973, 0.1497, 0.2448], ["O", "1a", 0.1005, 0.8446, 0.5409], ["O", "1a", 0.1033, 0.1468, 0.5438], ["O", "1a", 0.1073, 0.4536, 0.5463], ["O", "1a", 0.3016, 0.8559, 0.7536], ["O", "1a", 0.3979, 0.1488, 0.2509], ["O", "1a", 0.404, 0.1496, 0.551], ["O", "1a", 0.4131, 0.4744, 0.5596], ["O", "1a", 0.588, 0.1482, 0.0598], ["O", "1a", 0.5961, 0.1485, 0.7439], ["O", "1a", 0.6035, 0.8554, 0.7506], ["O", "1a", 0.6992, 0.4534, 0.5521], ["O", "1a", 0.8948, 0.442, 0.3452], ["O", "1a", 0.8964, 0.4416, 0.0451], ["O", "1a", 0.8997, 0.4412, 0.7413], ["O", "1a", 0.9037, 0.1486, 0.0517], ["O", "1a", 0.9051, 0.8556, 0.7488], ["O", "1a", 0.9139, 0.1496, 0.7349], ["Cl", "1a", 0.3037, 0.6478, 0.9505], ["Cl", "1a", 0.3054, 0.2566, 0.9533], ["Cl", "1a", 0.3054, 0.6509, 0.3457], ["Cl", "1a", 0.6967, 0.0419, 0.3442], ["Cl", "1a", 0.6975, 0.6488, 0.9501], ["Cl", "1a", 0.6987, 0.6506, 0.3445]], "relaxed_in": "r²SCAN+U (U = 1.7 eV on Mn)", "starting_structure": "a measured one from the Crystallography Open Database"}, "ground_state": {"method": "r²SCAN+U", "program": "dft", "energy_above_hull_meV_per_atom": 0, "magnetic_order": "antiferromagnetic"}, "notes_on_the_results": {"notes": ["By Löwdin's projections, Cl1's p orbital along the axis of Vzz holds 1.84 electrons, and the two across it 1.91 each on average; Cl2's p orbital along the axis of Vzz holds 1.84 electrons, and the two across it 1.91 each on average; Cl3's p orbital along the axis of Vzz holds 1.84 electrons, and the two across it 1.91 each on average. These counts move charge from anions to cations, so they compare only between sites with like neighbours, and to about 0.03 electron. In our tests an imbalance of under 0.2 electron followed the gradient poorly.", "The remaining notes are on the crystal's structure and ground state.", "The crystal's structure is within 0.1 Å of space group I422.", "The crystal's relaxation began in space group I4/mmm with 42 atoms in the primitive cell, and didn't keep that symmetry.", "The electrons with a U may settle in several states, and this is the lowest that a search found in this cell."]}, "run_times": {"this_property": ["r²SCAN+U single point with electric field gradients (84 atoms, 32 k-points, spin-polarised): 40 min on 16 vCPUs (AMD EPYC).", "r²SCAN+U single point (84 atoms, 32 k-points, spin-polarised): 12 min on 32 vCPUs (AMD EPYC).", "Together these used 17 vCPU-hours."]}}